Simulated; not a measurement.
{"formula": "Cs4CaMg3F12", "space_group": "R-3m", "property": "relaxed structure and formation energy", "method": {"name": "r²SCAN", "program": "dft", "known_error": "On oxides and halides in our tests, it missed measured formation enthalpies by 0.07 eV per atom and volumes by 1% on average. Its competing phases and elements may have used any of our builds. Put on one zero, their energies agreed within 0.13 meV per atom in nine of ten, but about one magnetic run in fifty ended in another state."}, "notes": ["A learned potential took the relaxation's first steps, and DFT finished it. No distortion of lower symmetry was looked for, except any that an order of spins or orbitals brings, so the crystal may be unstable against one.", "The hull is built from a list of measured and predicted phases of these elements, in the same method. Most of those were relaxed by a learned potential and then loosely by DFT, which in a few left the potential's cell as it was.", "A label such as Cs1 counts that element's sites, in the structure's order.", "The formation energy is relative to bcc Cs, fcc Ca, hcp Mg and F₂ molecules.", "Our list of phases has no other structure of this formula, so none was compared.", "The gap of a halide in r²SCAN is typically 25 to 35% too narrow, by our tests."], "structure": {"cell": {"a": 6.236, "c": 29.892}, "sites": [["Cs", "6c", 0, 0, 0.1313], ["Cs", "6c", 0, 0, 0.2835], ["Ca", "3a", 0, 0, 0], ["Mg", "3b", 0, 0, 0.5], ["Mg", "6c", 0, 0, 0.409], ["F", "18h", 0.1383, 0.8617, 0.4565], ["F", "18h", 0.1573, 0.8427, 0.6246]], "relaxed_in": "r²SCAN", "before_relaxation": {"source": "a measured one from the Crystallography Open Database", "space_group": "R-3m", "cell": {"a": 6.22, "c": 29.812}, "sites": [["Cs", "6c", 0, 0, 0.1315], ["Cs", "6c", 0, 0, 0.2831], ["Ca", "3a", 0, 0, 0], ["Mg", "3b", 0, 0, 0.5], ["Mg", "6c", 0, 0, 0.4084], ["F", "18h", 0.1382, 0.8618, 0.4565], ["F", "18h", 0.1581, 0.8419, 0.6251]]}}, "values": {"formation_energy_eV_per_atom": -3.575, "energy_above_hull_meV_per_atom": 0, "cohesive_energy_eV_per_atom": 4.6, "band_gap_eV": 7.98, "gap_is_direct": true, "least_direct_gap_eV": 7.98, "density_g_per_cm3": 4.32, "volume_Å3_per_atom": 16.78, "magnetic_order": "none", "dimensions_of_bonding": 3, "is_polar": false, "nearest_neighbours_Å": {"Mg–F": 1.98, "Ca–F": 2.28, "Cs–F": 3.04}, "neighbours": {"Cs1": "12 F (6 at 3.14, 3 at 3.16 and 3 at 3.28 Å) [CsF₁₂ anticuboctahedron]", "Cs2": "12 F (3 at 3.04, 6 at 3.13 and 3 at 3.23 Å) [CsF₁₂ cuboctahedron]", "Ca": "6 F at 2.28 Å [CaF₆ octahedron]", "Mg1": "6 F at 1.98 Å [MgF₆ octahedron, angles 82 to 98°]", "Mg2": "6 F (3 at 1.98 and 3 at 2.06 Å) [MgF₆ octahedron, angles 78 to 96°]", "F1": "2 Mg at 1.98 and 2.06 Å (85° apart) and 4 Cs (1 at 3.04, 2 at 3.14 and 1 at 3.16 Å)", "F2": "1 Mg at 1.98 Å, 1 Ca at 2.28 Å and 4 Cs (2 at 3.13, 1 at 3.23 and 1 at 3.28 Å)"}, "shortest_distances_of_other_pairs_Å": {"Mg–Mg": 2.72, "Cs–Mg": 3.68, "Cs–Ca": 3.9}, "lowest_mixture_of_other_formulas": [{"formula": "Cs4Mg3F10", "space_group": "Cmce", "share_of_atoms": 0.85, "formation_energy_eV_per_atom": -3.444, "structure_is_from": "the Materials Project"}, {"formula": "CaF2", "space_group": "Fm-3m", "share_of_atoms": 0.15, "formation_energy_eV_per_atom": -4.245, "structure_is_from": "the Materials Project"}], "energy_above_that_mixture_meV_per_atom": -11}, "measured": ["Measured at an unlisted temperature: a = 6.220 Å and c = 29.812 Å (Wang et al., RSC Advances, 2014; COD 7218382). The relaxed volume is 0.8% larger. In the measured cell, the relaxed fractional coordinates put every atom within 0.02 Å of its measured place.", "Measured: volume 16.65 Å³/atom (293 K, diffraction)."], "notes_on_the_results": {"notes": ["Through its 6 F, Ca shares corners with 6 Mg. Through its 6 F, Mg1 shares faces with 2 Mg. Through its 6 F, Mg2 shares a face with 1 Mg, and corners with 3 Ca. That count leaves out Cs.", "The relaxed crystal is itself among the listed phases, and the Materials Project or the COD lists a sample in its space group.", "No moments survive from a start with parallel spins.", "The band gap is direct, at Γ. The valence bands are as high at a point near k = (0.14, 0, 0), to within 0.01 eV. Here k is in the reciprocal axes of the conventional cell."]}, "run_times": {"relaxation_and_ground_state": ["r²SCAN single point, 2 runs (20 atoms): 13 s (32 k-points, spin-polarised) and 15 s (108 k-points) on 4 vCPUs (AMD EPYC).", "r²SCAN relaxation (20 atoms, 32 k-points, 4 steps): 16 s on 4 vCPUs (AMD EPYC).", "r²SCAN single point with band energies (20 atoms, 32 k-points, bands at 40 k-points): 8 s on 16 vCPUs (AMD EPYC).", "r²SCAN single point with band energies (20 atoms, 32 k-points, bands at 14 k-points): 14 s on 4 vCPUs (AMD EPYC).", "Together these used 6.0 vCPU-minutes."]}}